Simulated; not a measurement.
{"formula": "CuAlZrS4", "space_group": "Imma", "property": "spin–orbit splittings at the band edges", "method": {"name": "r²SCAN with spin–orbit coupling", "program": "dft", "known_error": "In our tests on 11 semiconductors with no atom heavier than tellurium, r²SCAN's split-off energies were typically 5% under the measured ones (in Carrier and Wei, arXiv:cond-mat/0403409), while its gaps are usually too narrow, and its spin splittings have had only one test against measurement (Sakano et al., arXiv:1205.3005)."}, "notes": ["The bands, and so the gap, were made self-consistent with spin–orbit coupling, with no atom moved.", "The crystal has an inversion, which with time reversal keeps every level twofold, so no band's spins are split.", "The remaining notes are on the crystal's structure and ground state.", "r²SCAN puts Cu's and Ag's filled d levels too high, so such a compound's gap is typically 0.6 to 1.1 eV too narrow, and can close."], "structure": {"cell": {"a": 7.148, "b": 7.246, "c": 10.286}, "sites": [["Cu", "4e", 0, 0.25, 0.633], ["Al", "4c", 0.25, 0.25, 0.25], ["Zr", "4a", 0, 0, 0], ["S", "8h", 0, 0.0229, 0.2498], ["S", "8i", 0.2497, 0.25, 0.4929]], "relaxed_in": "r²SCAN", "starting_structure": "a calculated one from the Alexandria database"}, "values": {"r²SCAN_gap_without_the_coupling_eV": 0.21, "r²SCAN_gap_with_the_coupling_eV": 0.2, "valence_top_at": "Γ", "conduction_bottom_at": "Γ", "valence_spin_splitting_meV": 0, "valence_spin_splitting_coefficient_α_eV_Å": 0, "conduction_spin_splitting_meV": 0, "conduction_spin_splitting_coefficient_α_eV_Å": 0}, "ground_state": {"method": "r²SCAN", "program": "dft", "energy_above_hull_meV_per_atom": 46, "magnetic_order": "none"}, "notes_on_the_results": {"notes": ["Without the coupling, the valence edge at Γ has three levels within 72 meV. With it, the second pair of levels there lies 61 meV lower than the first, and the third 75 meV lower. The closest fit to one threefold level has a split-off energy of 8.6 meV. That doesn't count as a value, since unrelated levels can fit so small an energy by chance.", "Without the coupling, the conduction edge isn't a threefold level that lies clear of the other bands, so it gets no split-off energy."]}, "run_times": {"this_property": ["r²SCAN+SOC single point with band energies (14 atoms, 4×4×4 k-mesh, with a search for the band edges over many further k-points): 16 s on 16 vCPUs (AMD EPYC)."]}}